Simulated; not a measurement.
{"formula": "SiTe", "space_group": "Cmc2_1", "property": "Seebeck coefficient against doping and temperature", "of": {"carriers": "holes"}, "method": {"name": "Boltzmann equation at a constant relaxation time, on HSE06's bands with spin–orbit coupling, as our own script fitted them to its levels and r²SCAN's", "program": "The DFT code and BoltzTraP2 26.3.1", "known_error": "In our tests on 16 doped crystals with gaps under 1 eV in r²SCAN, it missed 66 measured coefficients by 20 μV/K in the median, and nine in ten by under 70."}, "notes": ["BoltzTraP2 interpolated the bands from 620 k-points that symmetry leaves distinct, and misses further points near the edges by about 2 meV.", "Each mass is that of one parabolic band with as many holes and the same conductivity or Seebeck coefficient. Those are of the holes alone, and count the undoped crystal's own among them.", "The values without an axis are for grains of all orientations side by side.", "While one sign of carrier conducts, the coefficient depends on how the relaxation time changes with energy, and not on its length. The second set of values has scattering in proportion to the density of states, which in doped crystals missed measurements by more, nearly always falling short, and sometimes had the wrong sign.", "The highest power factor is sought among the dopings of 10¹⁷ to 10²¹ per cm³ that give the coefficient the carriers' own sign, and leave the Fermi level within 0.5 eV of the gap.", "Doping only moves the Fermi level in the static crystal's bands, which is crude at 10²¹ per cm³. Phonon drag and polarons are left out, and whether the crystal can be so doped or so heated isn't calculated.", "The remaining notes are on the crystal's structure and ground state.", "Without spin–orbit coupling, a narrow gap in r²SCAN+rVV10 of a compound of Sb, Te, Hg or Tl can be too wide as well as too narrow."], "caution": "Some of these results are doubtful; see the notes after them.", "values": {"net_doping_per_cm3": [1e+18, 1e+19, 1e+20, 1e+21], "seebeck_coefficient_microvolt_per_K": {"300 K": [545, 351, 186, 74], "600 K": [675, 478, 287, 120], "900 K": [336, 525, 336, 150]}, "seebeck_coefficient_with_scattering_by_density_of_states_microvolt_per_K": {"300 K": [436, 243, 83, 63], "600 K": [575, 381, 201, 101], "900 K": [-254, 429, 276, 130]}, "seebeck_coefficient_by_axis_microvolt_per_K": {"a": {"300 K": [553, 360, 203, 83], "600 K": [692, 496, 304, 122], "900 K": [137, 528, 344, 150]}, "b": {"300 K": [534, 341, 185, 66], "600 K": [668, 471, 280, 106], "900 K": [353, 510, 320, 128]}, "c": {"300 K": [548, 353, 184, 75], "600 K": [675, 478, 287, 124], "900 K": [374, 530, 340, 156]}}, "conductivity_over_relaxation_time_1e18_per_ohm_m_s": {"300 K": [0.048, 0.47, 4.2, 31], "600 K": [0.037, 0.36, 3.5, 31], "900 K": [0.052, 0.33, 3.3, 30]}, "conductivity_over_relaxation_time_by_axis_1e18_per_ohm_m_s": {"a": {"300 K": [0.013, 0.13, 1.2, 12], "600 K": [0.012, 0.12, 1.2, 12], "900 K": [0.022, 0.11, 1.1, 11]}, "b": {"300 K": [0.034, 0.33, 2.8, 22], "600 K": [0.025, 0.25, 2.4, 20], "900 K": [0.032, 0.21, 2.1, 18]}, "c": {"300 K": [0.095, 0.94, 8.5, 60], "600 K": [0.073, 0.73, 7.1, 62], "900 K": [0.1, 0.67, 6.6, 62]}}, "undoped_seebeck_coefficient_microvolt_per_K": {"600 K": -372, "900 K": -252}, "undoped_seebeck_coefficient_with_scattering_by_density_of_states_microvolt_per_K": {"600 K": -728, "900 K": -508}, "undoped_seebeck_coefficient_by_axis_microvolt_per_K": {"a": {"600 K": -597, "900 K": -402}, "b": {"600 K": -345, "900 K": -216}, "c": {"600 K": -310, "900 K": -217}}, "undoped_conductivity_over_relaxation_time_1e18_per_ohm_m_s": {"600 K": 0.0015, "900 K": 0.052}, "undoped_conductivity_over_relaxation_time_by_axis_1e18_per_ohm_m_s": {"a": {"600 K": 0.00083, "900 K": 0.03}, "b": {"600 K": 0.00097, "900 K": 0.031}, "c": {"600 K": 0.0026, "900 K": 0.094}}, "undoped_carriers_of_each_sign_per_cm3": {"600 K": 1.1e+16, "900 K": 4.1e+17}, "fermi_level_below_the_valence_band_top_eV": {"300 K": [-0.09, -0.03, 0.04, 0.17], "600 K": [-0.26, -0.14, -0.02, 0.15], "900 K": [-0.44, -0.27, -0.09, 0.13]}, "conductivity_mass_in_electron_masses": {"300 K": [0.59, 0.6, 0.68, 0.9], "600 K": [0.77, 0.77, 0.8, 0.9], "900 K": [0.85, 0.85, 0.86, 0.93]}, "seebeck_mass_in_electron_masses": {"300 K": [1.5, 1.5, 1.8, 2.6], "600 K": [2.1, 2.1, 2.1, 2.3], "900 K": [2.1, 2.1, 2.1, 2.0]}, "highest_power_factor_over_relaxation_time_1e10_W_per_m_K2_s": {"300 K": 18, "600 K": 47, "900 K": 69}, "doping_at_that_power_factor_per_cm3": {"300 K": 5e+20, "600 K": 7e+20, "900 K": 8e+20}, "seebeck_coefficient_at_that_power_factor_microvolt_per_K": {"300 K": 104, "600 K": 147, "900 K": 165}, "gap_of_these_bands_eV": 0.91}, "structure": {"cell": {"a": 3.839, "b": 14.69, "c": 4.066}, "sites": [["Si", "4a", 0, 0.0414, 0], ["Te", "4a", 0, 0.3496, 0.3936]], "relaxed_in": "r²SCAN+rVV10", "starting_structure": "a calculated one from the Alexandria database"}, "ground_state": {"method": "r²SCAN+rVV10", "program": "dft", "energy_above_hull_meV_per_atom": 58, "magnetic_order": "none"}, "notes_on_the_results": {"notes": ["The bands are r²SCAN's, corrected by a fit to HSE06's own levels at 70 k-points. Near the edges the fit misses a point that is left out of it by about 4 meV, on average.", "The bands have a gap of 0.91 eV, against a gap of 0.60 eV in r²SCAN with spin–orbit coupling.", "Within 0.3 eV of their top, the valence bands have maxima at a point near k = (0, 0.75, 0.09) (4 valleys, in one spin–orbit branch), at a point near k = (0.43, 0.01, 0) (2 valleys, in one spin–orbit branch, 0.09 eV lower) and at a point near k = (0.46, 0, 0) (2 valleys, in one spin–orbit branch, 0.13 eV lower). Here k is in the reciprocal axes of the conventional cell. Valleys with a barrier of under 15 meV between them count as one. Where the coupling parts the spins, a valley that is named for a point may lie beside it.", "The undoped crystal's own electrons and holes change the coefficient by 10 μV/K or more up to 10¹⁸ per cm³ at 900 K, and the second set's often at heavier doping and lower temperature too. Those values hang on the gap, and on giving electrons and holes the same relaxation time.", "The undoped values hang on the gap, and the coefficient above all on the assumption that electrons and holes have the same relaxation time. At 600 K they hold only for a perfect crystal, since a real one's defects can outnumber so few carriers. At 300 K the gap is too wide for the sums to give them.", "The remaining notes are on the crystal's structure and ground state.", "The crystal's relaxation began in space group P2_1 with 4 atoms in the primitive cell, and ended within 0.03 Å of the higher symmetry of space group Cmc2_1."]}, "run_times": {"this_property": ["r²SCAN single point, 2 runs (4 atoms): 5 s (72 k-points) and 8 s (336 k-points) on 4 vCPUs (Intel Xeon).", "r²SCAN single point with band energies, 2 runs (4 atoms, 216 k-points): 8 s (bands at 51 k-points) and 16 s (bands at 203 k-points) on 4 vCPUs.", "r²SCAN+SOC single point with band energies, 4 runs (4 atoms, 189 k-points): from 12 s (bands at 68 k-points) to 40 s (bands at 205 k-points) on 16 vCPUs (AMD EPYC), summing to 85 s.", "r²SCAN+SOC single point with band energies, 4 runs (4 atoms, 189 k-points): from 14 s (bands at 4 k-points) to 24 s (bands at 22 k-points) on 4 vCPUs (AMD EPYC), summing to 73 s.", "Gaussian-process model of a hybrid's correction to the bands, 3 runs: 2 to 3 s each on 4 vCPUs (AMD EPYC), summing to 7 s.", "HSE06+SOC single point with band energies, 2 runs (4 atoms, 72 k-points, light settings): 50 s (bands at 20 k-points) and 58 s (bands at 28 k-points) on 16 vCPUs (AMD EPYC).", "BoltzTraP2, band interpolation and Boltzmann transport (4 atoms, 10 bands, 620 irreducible k-points): 30 s on 4 vCPUs (AMD EPYC).", "BoltzTraP2, band interpolation and search for valleys (4 atoms, 10 bands, 620 irreducible k-points): 26 s on 4 vCPUs (AMD EPYC).", "Together these used 63 vCPU-minutes."]}}